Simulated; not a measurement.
{"material": "amorphous SiO₂/largely crystalline HfO₂ with an oxide layer of 50% Al and 50% Ba", "family": "dipole layers between amorphous silica and largely crystalline hafnia", "design": {"dopant": "Ba", "codopant": "Al", "share": 50}, "added_cations_1e14_per_cm2": {"Al": 3.63, "Ba": 3.63}, "method": "Learned potentials made this structure. NEP89 quenched the two films, and PET-MAD relaxed them, and then, with every mass set to 25 u, melted the middle of the stack at 5000 K, held it at 3200 K for 4.5 ps, cooled it to 1400 K in 9 ps and then to 100 K, and relaxed it. r²SCAN at 500 eV (PAW, Γ point, dipole correction) then relaxed it for up to 12 steps, towards 0.12 eV/Å. Atoms tagged 0 stayed where the potentials put them, and those tagged 2 moved as one body. The undoped stacks' and crystalline oxides' values were calculated beforehand in the DFT code, with the same PAW files. A threshold shift is the vacuum step of a blank, which is the same stack with a layer of HfO₂, less this stack's.", "check_against_measurements": "This method missed its check: for six elements, differences between mean shifts were 0.32 V off, where 0.25 was allowed and predicting no change gives 0.44. That supports a large change's direction, and not its size. The other quantities are unchecked. Measured with Al alone, in other stacks: +40 mV for each 10¹⁴/cm² (Suarez-Segovia et al., IEEE Electron Device Letters), and +0.12 V for 0.56 nm of its oxide (Zheng et al., IEEE Transactions on Electron Devices, 2022). No measured shift was compared for Ba.", "limits": "There is no silicon channel, gate metal or fixed charge, and the layer was put at the interface by hand. The potentials have no explicit long-range electrostatics. PET-MAD's energies favour large dipoles more than r²SCAN's do, so it probably exaggerates differences between layers. The slab's free faces can set its gap. The melt's height is fixed by an assumed volume for each oxide, which the added thickness mostly repeats.", "note": "This is one small glass. Its step scatters from glass to glass by 0.6 to 1.2 V, depending on the layer, so only the mean of many is a prediction. A state's shares are as the DFT code divides it among the atoms, and another division would give other shares.", "zero_of_the_shifts": "The blank only adds HfO₂ to HfO₂, which should shift nothing, yet its vacuum step lies 0.26 ± 0.05 V from that of the stack with no layer, for an unknown cause. So the zero of these shifts is unsure by about that much, and those from the blank were mostly more negative than the measured ones.", "threshold_shift_of_all_cells_V": {"mean": -0.695, "standard_error": 0.081, "cells": 128, "mean_from_the_stack_with_no_layer": -0.43}, "r2SCAN": {"vacuum_step_hafnia_less_silica_eV": -0.232, "slab_gap_eV": 3.426, "highest_filled_state_shares": {"O": 0.94, "Si": 0.0, "Hf": 0.02, "Al": 0.04, "Ba": 0.0}, "lowest_empty_state_shares": {"O": 0.62, "Si": 0.34, "Hf": 0.01, "Al": 0.0, "Ba": 0.03}, "threshold_shift_V": -1.034, "largest_force_left_eV_per_angstrom": 0.09, "dopants": {"Al": {"effective_coordination_number": 4.4, "oxygen_bond_angstrom": 1.803, "share_of_its_oxygens_on_Si": 0.29, "share_of_its_oxygens_on_Hf": 0.57}, "Ba": {"effective_coordination_number": 5.25, "oxygen_bond_angstrom": 2.658, "share_of_its_oxygens_on_Si": 0.7, "share_of_its_oxygens_on_Hf": 0.4}}, "Si_O_Si_bridges": 39, "oxygens_on_one_Si": 17, "O_O_bonds": 0}, "structure_from_the_learned_potentials": {"cell_angstrom": [10.5, 10.5, 29.0], "elements": "O O Si O O O O O O Si Si O Si Si Si O O O Si O O O Si O O O Si Si O O Si O O O Si O Si O O Si O O O O O Si O Si O Si Si O O Si Si Si O O O O O Si O O O O Si Si O O O O Hf O O Hf Hf O O Hf O O O Hf O O O O O O O O O Hf O O O Hf Hf O O Hf O Hf O O Hf O Hf O Hf O O O Hf O Hf Hf O O O O O Hf Hf O Hf Hf Hf Hf O O O O O O Hf O O O O Hf O O O O Al O Ba Ba O O O O Al Ba O Al O O Al Ba", "tags": "011110111000001011111011111000010110111000100010011000110110111011010101211221211111222112112222112221111222212121111222221121121111112211222222111111111111111111", "positions_angstrom": [[4.499, 5.243, 8.064], [2.089, 3.007, 9.631], [3.119, 1.563, 15.419], [1.837, 5.306, 14.217], [5.353, 8.089, 14.07], [5.368, 9.921, 7.894], [7.175, 1.204, 14.652], [0.917, 0.595, 10.747], [10.397, 7.711, 8.871], [0.792, 3.009, 8.715], [7.914, 2.068, 6.44], [8.447, 5.785, 8.574], [2.76, 0.124, 5.7], [0.438, 2.083, 5.93], [7.683, 6.242, 9.921], [2.792, 8.955, 5.287], [8.303, 3.73, 13.667], [7.947, 7.836, 10.066], [9.642, 3.588, 14.776], [4.412, 3.901, 10.389], [9.357, 10.158, 9.422], [0.823, 3.657, 5.545], [6.55, 7.06, 14.579], [6.268, 1.012, 9.956], [8.242, 5.267, 11.137], [8.637, 1.142, 11.377], [3.122, 3.042, 10.858], [3.788, 9.513, 8.088], [1.086, 4.467, 7.996], [6.609, 2.054, 5.435], [2.963, 7.455, 6.118], [6.087, 6.005, 9.96], [4.731, 3.863, 5.81], [6.507, 2.403, 12.405], [4.586, 5.387, 9.682], [4.02, 1.155, 5.282], [1.933, 3.788, 13.651], [2.68, 9.582, 12.088], [10.124, 8.417, 11.359], [8.201, 5.135, 7.117], [9.337, 1.757, 5.687], [6.716, 5.608, 6.548], [0.42, 3.122, 13.87], [8.079, 3.522, 7.145], [2.84, 0.066, 7.319], [6.01, 0.874, 8.31], [3.0, 2.794, 14.329], [5.057, 2.26, 5.968], [9.622, 5.495, 6.347], [9.841, 0.961, 10.248], [6.947, 1.038, 11.514], [3.342, 8.028, 7.595], [1.396, 0.926, 5.24], [5.08, 5.308, 6.535], [2.534, 0.103, 10.888], [6.859, 2.628, 13.997], [7.493, 1.018, 7.631], [3.398, 1.482, 11.171], [9.851, 5.768, 13.025], [1.676, 6.366, 6.134], [3.577, 6.417, 10.328], [8.358, 5.295, 12.748], [10.023, 2.49, 9.623], [4.261, 6.503, 5.737], [3.336, 9.812, 9.641], [9.818, 4.985, 15.528], [0.707, 5.04, 6.484], [9.517, 8.551, 9.874], [0.707, 1.94, 7.512], [2.314, 3.813, 12.062], [5.08, 1.998, 7.581], [6.456, 10.285, 12.392], [9.099, 4.711, 22.221], [5.168, 7.462, 18.7], [9.291, 10.212, 20.147], [3.847, 2.124, 23.326], [7.347, 2.125, 23.328], [1.694, 0.726, 15.326], [5.596, 6.073, 23.702], [0.049, 0.925, 16.4], [2.261, 7.496, 20.302], [5.572, 5.182, 20.111], [10.349, 7.922, 19.288], [6.076, 10.034, 14.854], [0.343, 8.847, 21.945], [9.1, 3.268, 23.75], [3.847, 8.846, 21.942], [0.159, 7.731, 14.945], [7.482, 8.133, 19.403], [3.851, 6.125, 21.743], [3.311, 9.818, 18.104], [0.473, 4.762, 18.13], [7.341, 8.845, 21.944], [9.092, 9.959, 22.228], [7.345, 6.126, 21.743], [9.093, 0.825, 23.701], [2.254, 4.826, 20.007], [1.722, 8.763, 18.797], [5.595, 9.963, 22.231], [7.352, 3.596, 21.935], [2.096, 3.266, 23.744], [0.242, 1.112, 19.676], [5.54, 10.085, 19.958], [3.789, 0.699, 19.533], [9.079, 5.156, 19.929], [0.348, 6.127, 21.742], [5.6, 4.713, 22.22], [5.596, 0.828, 23.707], [0.344, 7.37, 23.331], [0.289, 10.256, 18.05], [3.846, 7.371, 23.331], [8.886, 8.167, 17.283], [9.091, 8.514, 23.756], [5.19, 2.039, 19.224], [9.085, 3.751, 18.23], [7.536, 10.39, 18.297], [7.214, 6.224, 19.598], [0.346, 2.123, 23.325], [2.095, 6.071, 23.698], [3.85, 3.595, 21.933], [2.095, 0.824, 23.698], [0.343, 0.876, 21.742], [7.693, 8.208, 14.777], [7.064, 1.379, 19.449], [7.342, 7.37, 23.332], [2.211, 6.902, 18.016], [0.605, 6.159, 19.622], [2.095, 9.958, 22.226], [5.942, 4.324, 16.948], [2.221, 3.585, 18.232], [4.343, 0.568, 15.027], [8.976, 2.36, 19.695], [1.902, 10.236, 20.193], [5.967, 6.132, 15.775], [3.853, 0.876, 21.744], [2.095, 8.514, 23.754], [3.805, 6.26, 19.537], [5.83, 9.304, 16.658], [7.343, 0.876, 21.745], [0.348, 3.596, 21.931], [5.592, 8.517, 23.76], [2.099, 4.71, 22.22], [9.096, 6.073, 23.7], [5.598, 3.27, 23.746], [9.3, 2.514, 15.896], [2.216, 2.143, 19.578], [0.263, 6.083, 14.522], [7.521, 5.274, 17.833], [5.023, 8.357, 11.433], [3.736, 7.661, 16.156], [3.07, 2.306, 16.866], [7.215, 2.858, 17.838], [0.289, 2.353, 17.94], [6.044, 3.502, 15.077], [6.165, 9.043, 18.467], [1.058, 6.348, 10.549], [4.075, 4.725, 17.832], [9.21, 8.454, 15.687], [9.505, 10.171, 15.396], [7.09, 6.093, 13.347], [8.93, 9.045, 18.771], [0.352, 9.802, 13.193]]}, "structure_after_r2SCAN": {"cell_angstrom": [10.5, 10.5, 29.0], "elements": "O O Si O O O O O O Si Si O Si Si Si O O O Si O O O Si O O O Si Si O O Si O O O Si O Si O O Si O O O O O Si O Si O Si Si O O Si Si Si O O O O O Si O O O O Si Si O O O O Hf O O Hf Hf O O Hf O O O Hf O O O O O O O O O Hf O O O Hf Hf O O Hf O Hf O O Hf O Hf O Hf O O O Hf O Hf Hf O O O O O Hf Hf O Hf Hf Hf Hf O O O O O O Hf O O O O Hf O O O O Al O Ba Ba O O O O Al Ba O Al O O Al Ba", "tags": "011110111000001011111011111000010110111000100010011000110110111011010101211221211111222112112222112221111222212121111222221121121111112211222222111111111111111111", "positions_angstrom": [[4.499, 5.243, 8.064], [2.148, 2.972, 9.546], [3.551, 1.732, 15.24], [2.184, 5.378, 14.11], [5.794, 8.183, 13.981], [5.368, 9.921, 7.894], [7.654, 1.29, 14.434], [0.997, 0.6, 10.68], [10.418, 7.703, 8.76], [0.792, 3.009, 8.715], [7.914, 2.068, 6.44], [8.447, 5.785, 8.574], [2.76, 0.124, 5.7], [0.438, 2.083, 5.93], [7.766, 6.271, 9.929], [2.792, 8.955, 5.287], [8.662, 3.79, 13.511], [8.004, 7.873, 10.035], [9.988, 3.645, 14.641], [4.534, 3.86, 10.278], [9.446, 10.164, 9.326], [0.823, 3.657, 5.545], [6.995, 7.168, 14.497], [6.307, 1.025, 9.942], [8.482, 5.32, 11.067], [8.732, 1.09, 11.321], [3.221, 3.044, 10.739], [3.788, 9.513, 8.088], [1.086, 4.467, 7.996], [6.609, 2.054, 5.435], [2.963, 7.455, 6.118], [6.183, 5.979, 10.004], [4.731, 3.863, 5.81], [6.726, 2.501, 12.314], [4.682, 5.385, 9.678], [4.02, 1.155, 5.282], [2.262, 3.877, 13.512], [2.772, 9.622, 12.081], [10.228, 8.43, 11.25], [8.201, 5.135, 7.117], [9.337, 1.757, 5.687], [6.716, 5.608, 6.548], [0.774, 3.188, 13.756], [8.079, 3.522, 7.145], [2.84, 0.066, 7.319], [6.01, 0.874, 8.31], [3.403, 2.907, 14.087], [5.057, 2.26, 5.968], [9.622, 5.495, 6.347], [9.92, 0.939, 10.191], [7.054, 1.092, 11.464], [3.342, 8.028, 7.595], [1.396, 0.926, 5.24], [5.08, 5.308, 6.535], [2.608, 0.119, 10.866], [7.214, 2.719, 13.874], [7.493, 1.018, 7.631], [3.48, 1.492, 11.102], [10.204, 5.818, 12.898], [1.676, 6.366, 6.134], [3.688, 6.417, 10.345], [8.698, 5.358, 12.662], [10.048, 2.499, 9.631], [4.261, 6.503, 5.737], [3.365, 9.786, 9.636], [10.141, 5.048, 15.394], [0.707, 5.04, 6.484], [9.58, 8.558, 9.785], [0.707, 1.94, 7.512], [2.473, 3.91, 11.899], [5.08, 1.998, 7.581], [6.563, 10.36, 12.369], [9.68, 4.988, 22.042], [5.719, 7.686, 18.541], [9.817, 10.487, 19.971], [4.429, 2.401, 23.147], [7.929, 2.402, 23.149], [2.138, 0.883, 15.187], [6.178, 6.35, 23.522], [0.502, 1.076, 16.262], [2.853, 7.75, 20.143], [6.146, 5.418, 19.93], [10.923, 8.205, 19.209], [6.479, 10.177, 14.684], [0.925, 9.124, 21.766], [9.681, 3.546, 23.571], [4.428, 9.123, 21.763], [0.537, 7.798, 14.815], [8.005, 8.397, 19.301], [4.432, 6.402, 21.563], [3.87, 10.059, 17.932], [1.012, 4.991, 17.926], [7.923, 9.122, 21.764], [9.673, 10.236, 22.049], [7.926, 6.404, 21.563], [9.674, 1.102, 23.521], [2.793, 5.075, 19.823], [2.282, 9.019, 18.663], [6.176, 10.24, 22.052], [7.933, 3.873, 21.755], [2.678, 3.543, 23.565], [0.796, 1.364, 19.502], [6.122, 10.359, 19.759], [4.361, 0.956, 19.34], [9.646, 5.422, 19.737], [0.929, 6.404, 21.562], [6.181, 4.99, 22.04], [6.177, 1.105, 23.528], [0.925, 7.647, 23.152], [0.818, 10.459, 17.913], [4.427, 7.648, 23.152], [9.405, 8.19, 17.249], [9.672, 8.792, 23.576], [5.76, 2.287, 18.968], [9.624, 4.003, 18.077], [8.124, 10.585, 18.084], [7.776, 6.478, 19.414], [0.927, 2.4, 23.146], [2.676, 6.348, 23.518], [4.431, 3.872, 21.753], [2.677, 1.101, 23.519], [0.924, 1.153, 21.562], [8.171, 8.276, 14.67], [7.652, 1.574, 19.247], [7.923, 7.647, 23.153], [2.68, 7.129, 17.881], [1.159, 6.411, 19.426], [2.676, 10.235, 22.047], [6.436, 4.44, 16.875], [2.746, 3.824, 18.037], [4.785, 0.743, 14.864], [9.544, 2.608, 19.531], [2.484, 10.504, 20.023], [6.428, 6.242, 15.693], [4.434, 1.153, 21.564], [2.676, 8.791, 23.574], [4.367, 6.482, 19.401], [6.337, 9.486, 16.509], [7.924, 1.153, 21.565], [0.929, 3.873, 21.751], [6.174, 8.794, 23.581], [2.68, 4.987, 22.04], [9.677, 6.35, 23.52], [6.179, 3.548, 23.566], [9.67, 2.555, 15.73], [2.776, 2.383, 19.367], [0.617, 6.153, 14.41], [8.023, 5.448, 17.683], [5.13, 8.386, 11.44], [4.25, 7.796, 16.085], [3.585, 2.554, 16.64], [7.801, 3.03, 17.676], [0.814, 2.568, 17.729], [6.474, 3.582, 15.004], [6.715, 9.267, 18.301], [1.154, 6.358, 10.435], [4.576, 4.952, 17.693], [9.64, 8.517, 15.647], [9.94, 10.233, 15.398], [7.461, 6.172, 13.268], [9.485, 9.248, 18.644], [0.426, 9.854, 13.094]]}, "run_times": ["melt and quench of 2 cells with the learned potential PET-MAD, 64 runs (162 atoms): 2,515 to 5,271 s each on 4 vCPUs (AMD EPYC, Intel Xeon).", "r²SCAN relaxation, 128 runs (162 atoms): 84 to 915 s each on 16 vCPUs (AMD EPYC, Intel Xeon).", "HSE06 single point, 4 runs (162 atoms): 379 to 1,149 s each on 16 vCPUs (AMD EPYC, Intel Xeon)."]}